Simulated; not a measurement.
{"formula": "VO(PO4)", "space_group": "P4/n", "property": "point defect", "of": {"defect": "Nd on V's site"}, "method": {"name": "HSE06 supercell at one k-point, with the atoms held where r²SCAN+rVV10 left them after a search in PBEsol, and corrected for its size, with the 4f electrons of Nd held in the core, as many as Nd³⁺ has", "program": "VASP 6.6.1, with our DFT code for the band gap and the permittivities, and pydefect 0.10.1 for the correction", "known_error": "This sort of defect wasn't checked systematically, but donors' levels deeper than 0.1 eV were 0.3 eV from measured ones on average, and anion vacancies' 0.5 eV; any level at which the 4f shell of Nd gains or loses an electron is missing, and so is any charge that needs one."}, "notes": ["Charges from +2 to −2 were calculated, in a supercell of 84 atoms whose images lie 9.7 Å apart. There, at one mean-value k-point, away from Γ, VASP relaxed 19 defect structures with PBEsol, and then, with r²SCAN+rVV10, the best at each charge that the defect held. A relaxation stops, often at its first step in the second functional, once it is predicted to gain under 4 meV more in the first or 8 meV in the second, and that gain is counted. One that runs out of steps may have up to 50 meV left. The size correction (after Kumagai and Oba) uses a static permittivity of 3.8 to 18.3 by axis.", "The 4f electrons of Nd are held in the core, so any band edge, level or trapping that they would bring is left out.", "In such a compound of V, HSE06's gap may be too wide as well as too narrow, and the levels' depths err with it.", "The remaining notes are on the crystal's structure and ground state.", "The gap in r²SCAN+rVV10 is typically 20 to 30% too narrow, by our tests."], "caution": "Some of these results are doubtful; see the notes after them.", "values": {"host_band_gap_eV": 3.1, "stable_charges": null, "transition_levels": [{"charges": "+2/-1", "above_valence_band_eV": null, "below_conduction_band_eV": null}, {"charges": "-1/-2", "above_valence_band_eV": 1.9, "below_conduction_band_eV": 1.2}]}, "structure": {"origin_choice": 2, "cell": {"a": 6.16, "c": 4.156}, "sites": [["V", "2c", 0.25, 0.25, 0.1235], ["P", "2a", 0.25, 0.75, 0], ["O", "2c", 0.25, 0.25, 0.7458], ["O", "8g", 0.0486, 0.7272, 0.7845]], "relaxed_in": "r²SCAN+rVV10", "starting_structure": "a calculated one from the Materials Project"}, "ground_state": {"method": "r²SCAN+rVV10", "program": "our DFT code", "energy_above_hull_meV_per_atom": 21, "magnetic_order": "none"}, "notes_on_the_results": {"notes": ["VASP then ran HSE06 on five of the defect's structures and on the perfect cell, with the atoms held. Those are the states that were stable in r²SCAN or might become so, and the hybrid hasn't tested any other charge. The valence-band top is the perfect cell's highest level, moved by r²SCAN's step from its k-point to the true top, and the gap of 3.1 eV is HSE06's by our DFT code.", "The study in r²SCAN has these doubts. The closed shell at a charge of 0 came out unstable beside a stable open one, from whose structure it wasn't started. So a lower form or spin of it may have been missed, and its energy and levels aren't settled. That charge may be the lowest in mid-gap, so the energy there isn't settled. The hybrid ran only on its structures, so a level beside a charge of 0 isn't settled here either.", "As the Fermi level rises through the gap, the defect's charge seems to go from +2 to −1, then −2. (+2/−1) isn't settled, and came out 1.43 eV above the valence-band top and 1.67 eV below the conduction-band bottom. It takes more than one electron at once (negative U), and there the charge +1 lies 0.01 eV higher and 0 lies 0.24 eV higher. (−1/−2) lies 1.90 eV above the valence-band top and 1.20 eV below the conduction-band bottom.", "Counting from the valence-band top, the study from r²SCAN+rVV10's energies, in the same gap, has (+2/−1) at 1.37 eV; (−1/−2) at 1.72 eV. Not all of that study's levels are settled.", "At a charge of −2, it has 5 O at 2.18 to 2.27 Å, where V had 5 O at 1.57 to 1.88 Å. At a charge of −1, with one unpaired electron and 87% of the atoms' spin on one O, it has 6 O at 2.24 to 2.59 Å, where V had 6 O at 1.57 to 2.59 Å. At a charge of +2, it has 6 O at 2.20 to 2.66 Å, where V had 5 O at 1.57 to 1.88 Å (of which 3 O are now 2.79 to 3.58 Å away), and lies 2.1 Å off the site, and one O atom has moved 1.7 Å off its site, and two O have formed a bond of 1.48 Å.", "At a charge of −2, HSE06 leaves a force of 1.4 eV/Å, net of any in the perfect cell, on an atom, so that state might gain up to some tenths of an eV by relaxing.", "At a charge of +2 it has moved so far that it is really an interstitial beside a vacancy. This Nd has no valence electron left to give once the defect's charge is −2, so at +2 the further holes are on the host's atoms. Only the nearest neighbours are listed, so longer bonds may be left out.", "The remaining notes are on the crystal's structure and ground state.", "The crystal lies 21 meV per atom above another structure of this formula, one from the Materials Project in space group P4/n too but with its atoms arranged differently."]}, "run_times": {"this_property": ["Our DFT code, r²SCAN single point, 2 runs (14 atoms): 7 s (54 k-points) and 11 s (216 k-points) on 4 vCPUs (AMD EPYC).", "Our DFT code, r²SCAN single point with band energies, 3 runs (14 atoms): from 6 s (54 k-points, bands at 6 k-points) to 12 s (54 k-points, bands at 67 k-points) on 4 vCPUs (AMD EPYC), summing to 28 s.", "Our DFT code, HSE06 single point with band energies (14 atoms, 54 k-points, bands at 1 k-point): 34 s on 16 vCPUs (AMD EPYC).", "Our DFT code, r²SCAN DFPT Γ-point phonons, permittivity and Born charges with their ground state (14 atoms, 90 k-points, further k-points of its own for the field's response): 34 s on 16 vCPUs (AMD EPYC).", "pydefect, finite-size charge corrections, 22 runs: 2 to 3 s each on 4 vCPUs, summing to 52 s.", "Its runs, timed or not, include those on the perfect crystal, and the semilocal search for the defect's structures."]}}